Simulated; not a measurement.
{"formula": "Au4Sn2Sb", "space_group": "P2_1/m", "property": "plasma frequency and Fermi velocity", "method": {"name": "r²SCAN", "program": "The DFT code and BoltzTraP2 26.3.1", "known_error": "In our tests on 28 metals, its plasma frequencies missed the measured ones by 13% in the median and were mostly too high, most of all in the magnets Fe and FeSn, at 1.7 and 2.6 times the measured."}, "notes": ["BoltzTraP2 interpolated the bands from 3792 irreducible k-points. The sums over the Fermi surface are at 300 K, without spin–orbit coupling. The plasma frequency is Drude's, unscreened. All electrons are taken to have one mean free path λ, which isn't calculated. Correlations that make electrons heavier are left out."], "values": {"plasma_frequency_eV": 5.04, "rms_fermi_velocity_1e5_m_per_s": 6.9, "resistivity_times_mean_free_path_1e-16_ohm_m2": 14.6, "lowest_plasma_frequency_eV": 4.55, "highest_plasma_frequency_eV": 5.8, "resistivity_times_mean_free_path_along_best_axis_1e-16_ohm_m2": 10.9, "resistivity_times_mean_free_path_along_worst_axis_1e-16_ohm_m2": 18.3}, "structure": {"cell": {"a": 6.459, "b": 5.681, "c": 8.69, "beta": 105.89}, "sites": [["Au", "2e", 0.0249, 0.25, 0.3488], ["Au", "2e", 0.7693, 0.25, 0.9378], ["Au", "4f", 0.3612, 0.5032, 0.808], ["Sn", "2e", 0.218, 0.25, 0.0818], ["Sn", "2e", 0.9487, 0.25, 0.6738], ["Sb", "2e", 0.4349, 0.25, 0.5464]], "relaxed_in": "r²SCAN", "starting_structure": "a calculated one from the Alexandria database"}, "ground_state": {"method": "r²SCAN", "program": "dft", "energy_above_hull_meV_per_atom": 68, "magnetic_order": "none"}, "notes_on_the_results": {"notes": ["The plasma frequency is 5.80 eV along b, 4.67 at 4° from [101] and 4.55 at 14° from [10−1], with a root mean square of 5.04. On their own k-mesh, these sums have 0.45 states per eV and atom at the Fermi level.", "The resistivity times λ is 10.9 × 10⁻¹⁶ Ω m² along b, 16.8 at 5° from the normal to the ab plane and 18.3 at 5° from a, with a harmonic mean of 14.6."]}, "run_times": {"this_property": ["r²SCAN single point with band energies, 14 runs (14 atoms, 160 k-points): from 27 s (bands at 74 k-points) to 99 s (bands at 758 k-points) on 16 vCPUs (Intel Xeon), summing to 14 min.", "BoltzTraP2, band interpolation and Boltzmann transport, 4 runs (14 atoms): from 5 s (8 bands, 74 irreducible k-points) to 13 s (9 bands, 1,404 irreducible k-points) on 4 vCPUs (AMD EPYC), summing to 30 s.", "BoltzTraP2, band interpolation and Boltzmann transport (14 atoms, 9 bands, 3,792 irreducible k-points): 32 s on 32 vCPUs (AMD EPYC).", "Together these used 4.0 vCPU-hours."]}}